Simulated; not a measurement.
{"formula": "InMoO4", "space_group": "C2/c", "property": "electric field gradients and quadrupole couplings", "method": {"name": "r²SCAN+U (U = 2.7 eV on Mo)", "program": "dft", "known_error": "In our tests on 74 crystals, none a known magnet or with a U, 83 quadrupole couplings lay typically 10% from the measured ones, but small ones can be far off, and in four salts with nearly degenerate d orbitals Fe's Mössbauer splittings were mostly 1.6 to 3 times too large."}, "notes": ["The gradients are for atoms at rest. Vzz is the tensor's principal value of largest size. A coupling is the size of eQVzz/h, for the isotope's tabulated quadrupole moment Q (Stone, IAEA, INDC(NDS)-0833, 2021). A site's number counts its element's sites in the structure's order.", "Spin–orbit coupling is left out, which can move the gradients at and beside In. In our tests it moved some heavy elements' by next to nothing, and Bi's in Bi₂Se₃ by over half.", "The gradients are those of the magnetic state, whose order, uneven filling of the orbitals or slight distortion can give a site a gradient or an asymmetry that the structure's symmetry forbids. Where it makes a site's atoms differ, the largest is given. An NQR line leaves out the hyperfine field of that order, which would split it.", "The remaining notes are on the crystal's structure and ground state.", "The gap in r²SCAN+U may be too narrow, but a U on Mo or W can also open a gap in a crystal that is really a metal.", "r²SCAN+U can choose the wrong magnetic order, or give one to a crystal that really has none.", "A U can give moments to a compound with one d electron that really has none, as it does the metal SrVO₃, and VO₂, whose ions really pair."], "caution": "Some of these results are doubtful; see the notes after them.", "values": {"sites": {"In": {"Vzz_1e21_V_per_m2": -7.12, "asymmetry": 0.64, "Vzz_axis": "at 29° to its shortest bond (to O)", "isotope": "115In", "quadrupole_coupling_size_MHz": 133, "highest_NQR_line_MHz": 21.4}, "Mo": {"Vzz_1e21_V_per_m2": -3.22, "asymmetry": 0.5, "isotope": "95Mo", "quadrupole_coupling_size_MHz": 1.71, "highest_NQR_line_MHz": 0.492}, "O1": {"Vzz_1e21_V_per_m2": 3.13, "asymmetry": 0.82, "isotope": "17O", "quadrupole_coupling_size_MHz": 1.94, "highest_NQR_line_MHz": 0.527}, "O2": {"Vzz_1e21_V_per_m2": 4.5, "asymmetry": 0.55, "isotope": "17O", "quadrupole_coupling_size_MHz": 2.79, "highest_NQR_line_MHz": 0.794}}}, "structure": {"cell": {"a": 6.893, "b": 10.992, "c": 4.949, "beta": 132.54}, "sites": [["In", "4e", 0, 0.1381, 0.25], ["Mo", "4e", 0, 0.6011, 0.25], ["O", "8f", 0.1663, 0.2959, 0.6614], ["O", "8f", 0.2427, 0.4642, 0.2308]], "relaxed_in": "r²SCAN+U (U = 2.7 eV on Mo)", "starting_structure": "a calculated one from the Alexandria database"}, "ground_state": {"method": "r²SCAN+U", "program": "dft", "energy_above_hull_meV_per_atom": 42, "magnetic_order": "antiferromagnetic"}, "notes_on_the_results": {"notes": ["By Löwdin's projections, In's p orbital along the axis of Vzz holds 0.41 electrons, and the two across it 0.39 each on average. These counts move charge from anions to cations, so they compare only between sites with like neighbours, and to about 0.03 electron. In our tests an imbalance of under 0.2 electron followed the gradient poorly.", "Where the asymmetry is near 1, Vzz's sign and axis say little.", "The remaining notes are on the crystal's structure and ground state.", "Another structure of this formula, one from Alexandria in space group Cmmm, lies 33 meV per atom below the crystal.", "The electrons with a U may settle in several states, and this is the lowest that a search found in this cell.", "A U works against bonds between atoms of Mo or W, and favours moments in their place. In this crystal, atoms of Mo or W have moments, and their polyhedra share edges or faces. Not all such neighbours really bond. But if these do, their moments, their couplings and the gap may be false, and a form with shorter bonds may be more stable. An oxide may also seem much more stable than it is: of 36 with such moments, the U lowered the energy above the hull in 28, and by over 100 meV per atom in 11."]}, "run_times": {"this_property": ["r²SCAN+U single point with electric field gradients (24 atoms, 144 k-points, spin-polarised): 51 s on 16 vCPUs (AMD EPYC).", "r²SCAN+U single point (24 atoms, 144 k-points, spin-polarised): 64 s on 16 vCPUs (AMD EPYC).", "Together these used 31 vCPU-minutes."]}}